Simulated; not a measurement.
{"formula": "ScAu2Al", "space_group": "P6_3/mmc", "property": "relaxed structure and formation energy", "method": {"name": "r²SCAN", "program": "our DFT code", "known_error": "On alloys and other crystals with few anions or none in our tests, it missed measured formation enthalpies by 0.05 eV per atom and volumes by 1.5% on average. Its competing phases and elements may have used any of our builds. Put on one zero, their energies agreed within 0.13 meV per atom in nine of ten, but about one magnetic run in fifty ended in another state."}, "notes": ["A learned potential took the relaxation's first steps, and DFT finished it. No distortion of lower symmetry was looked for, except any that an order of spins or orbitals brings, so the crystal may be unstable against one.", "The values with spin–orbit coupling rest on a further run, with no atom moved. All the others leave it out. In our tests on six compounds, our DFT code and VASP differed by 0.01 eV per atom on average in the coupling's effect on the formation energy.", "The hull is built from a list of measured and predicted phases of these elements, in the same method. Most of those were relaxed by a learned potential and then loosely by DFT, which in a few left the potential's cell as it was.", "In our tests the cohesive energies of 22 transition metals missed by 0.4 eV per atom on average, and a compound carries its elements' errors in proportion.", "The states at the Fermi level are averaged over about 0.1 eV.", "The formation energy is relative to hcp Sc (ferromagnetic in r²SCAN, unlike the real metal; the moments lower that metal by about 40 meV per Sc atom), fcc Au and fcc Al."], "structure": {"cell": {"a": 4.421, "c": 8.645}, "sites": [["Sc", "2c", "1/3", "2/3", 0.25], ["Au", "4f", "1/3", "2/3", 0.5862], ["Al", "2a", 0, 0, 0]], "relaxed_in": "r²SCAN", "before_relaxation": {"source": "a calculated one from the Open Quantum Materials Database", "space_group": "P6_3/mmc", "cell": {"a": 4.452, "c": 8.696}, "sites": [["Sc", "2c", "1/3", "2/3", 0.25], ["Au", "4f", "1/3", "2/3", 0.5867], ["Al", "2a", 0, 0, 0]]}}, "values": {"formation_energy_eV_per_atom": -0.755, "energy_above_hull_meV_per_atom": 9, "cohesive_energy_eV_per_atom": 4.37, "band_gap_eV": 0.0, "states_at_fermi_level_per_eV_per_atom": 0.5, "unenhanced_sommerfeld_coefficient_mJ_per_K2_per_mol_of_atoms": 1.17, "density_g_per_cm3": 10.57, "volume_Å3_per_atom": 18.29, "magnetic_order": "none", "formation_energy_with_spin_orbit_eV_per_atom": -0.792, "band_gap_with_spin_orbit_eV": 0.0, "states_at_fermi_level_with_spin_orbit_per_eV_per_atom": 0.49, "dimensions_of_bonding": 3, "is_polar": false, "nearest_neighbours_Å": {"Au–Al": 2.66, "Sc–Au": 2.91}, "neighbours": {"Sc": "8 Au (2 at 2.91 and 6 at 2.92 Å) and 6 Al at 3.34 Å", "Au": "3 Al at 2.66 Å, 4 Au (1 at 2.83 and 3 at 2.96 Å) and 4 Sc (1 at 2.91 and 3 at 2.92 Å)", "Al": "6 Au at 2.66 Å and 6 Sc at 3.34 Å"}, "lowest_mixture_of_other_formulas": [{"formula": "ScAu2", "space_group": "I4/mmm", "share_of_atoms": 0.5, "formation_energy_eV_per_atom": -0.874, "structure_is_from": "the Materials Project"}, {"formula": "AuAl2", "space_group": "Fm-3m", "share_of_atoms": 0.25, "formation_energy_eV_per_atom": -0.483, "structure_is_from": "the Materials Project"}, {"formula": "ScAuAl", "space_group": "P-62c", "share_of_atoms": 0.25, "formation_energy_eV_per_atom": -0.824, "structure_is_from": "the Materials Project"}], "energy_above_that_mixture_meV_per_atom": 9}, "measured": ["Measured on ScAlAu2 (Fm-3m): Sommerfeld coefficient 2.5 mJ/(K² mol of atoms) (roughly, below about 0.9 K, from the heat capacity, on a polycrystal).", "Measured on ScAlAu2 (Fm-3m): band gap 0 eV (a metal, no gap)."], "notes_on_the_results": {"notes": ["Another structure of this formula, one from the Materials Project in space group Fm-3m, lies 20 meV per atom above the crystal.", "No lower state came from starting with parallel or opposed spins."]}, "run_times": {"relaxation_and_ground_state": ["The learned potential PET-MAD, first guess at the structure, which DFT may not use (8 atoms): 16 s on 4 vCPUs (AMD EPYC).", "Our DFT code, r²SCAN single point, 8 runs: from 7 s (8 atoms, 256 k-points, light settings) to 31 s (16 atoms, 128 k-points, spin-polarised, light settings) on 4 vCPUs (AMD EPYC), summing to 1.8 min.", "Our DFT code, r²SCAN single point, 2 runs (16 atoms, 128 k-points, spin-polarised, light settings): 13 to 14 s each on 16 vCPUs (AMD EPYC).", "Our DFT code, r²SCAN relaxation (8 atoms, 405 k-points, 5 steps): 15 s on 4 vCPUs (AMD EPYC).", "Our DFT code, r²SCAN single point with band energies (8 atoms, 405 k-points, bands at 147 k-points): 19 s on 4 vCPUs (AMD EPYC).", "Our DFT code, r²SCAN single point with density of states (8 atoms, 196 k-points, 1,568-point k-mesh for the density of states): 17 s on 4 vCPUs (AMD EPYC).", "Our DFT code, r²SCAN+SOC single point with density of states (8 atoms, 196 k-points, 1,568-point k-mesh for the density of states): 16 s on 16 vCPUs (AMD EPYC).", "Together these used 23 vCPU-minutes."]}}